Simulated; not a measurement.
{"formula": "Co3Sn2S2", "space_group": "R-3m", "property": "relaxed structure and ground state", "method": {"name": "LAK", "program": "VASP 6.6.1", "in_general": "The crystal is relaxed with density functional theory in VASP, a plane-wave PAW code, using LAK, a meta-GGA functional, with spin. DFT starts from a learned potential's guess (PET-MAD or PET-OMat) where that lies near the starting structure, and from the starting structure too where the guess goes far. A few collinear magnetic orders are tried wherever a moment survives, and the relaxation keeps the starting symmetry unless such an order lowers it. All this is at 0 K, for perfectly ordered crystals, without zero-point energy, spin–orbit coupling, a Hubbard U or long-range dispersion forces. VASP gives the energies, forces and stresses, and our own optimiser moves the atoms and the cell, with the stress corrected for the finite cutoff.", "caveats": ["The ground state's runs didn't search the filling of the open d or f shell, so a state of lower energy, perhaps with a gap, may have been missed."]}, "values": {"volume_Å3_per_atom": 17.41, "density_g_per_cm3": 6.52, "formation_energy_eV_per_atom": -0.117, "band_gap_eV": 0.0, "magnetic_order": "ferromagnetic", "net_spin_moment_μB_per_formula_unit": 4.08, "largest_atomic_spin_moment_μB": 1.58}, "structure": {"cell": {"a": 5.546, "c": 13.728}, "sites": [["Co", "9d", 0.5, 0, 0.5], ["Sn", "3a", 0, 0, 0], ["Sn", "3b", 0, 0, 0.5], ["S", "6c", 0, 0, 0.2827]], "relaxed_in": "LAK", "starting_structure": "a measured one from the Crystallography Open Database", "before_relaxation": {"space_group": "R-3m", "cell": {"a": 5.357, "c": 13.127}, "sites": [["Co", "9d", 0.5, 0, 0.5], ["Sn", "3a", 0, 0, 0], ["Sn", "3b", 0, 0, 0.5], ["S", "6c", 0, 0, 0.283]]}}, "measured": ["Measured at an unlisted temperature: a = 5.357 Å and c = 13.127 Å (Solid State Sciences 11, 513, 2009; COD 1528948). The relaxed volume is 12.1% larger. In the measured cell, the relaxed fractional coordinates put every atom within 0.01 Å of its measured place."], "notes_on_the_results": {"notes": ["Relaxed Co₃Sn₂S₂: space group R-3m, 7 atoms in the primitive cell, 17.41 Å³ per atom, 6.52 g/cm³", "Neighbours: Co has 2 S at 2.26 Å (180° apart), 4 Co at 2.77 Å and 4 Sn (2 at 2.77 and 2 at 2.79 Å). Sn1 has 6 Co at 2.79 Å and 6 S at 3.28 Å [2 more S at 3.88 Å]. Sn2 has 6 Co at 2.77 Å and 2 S at 2.98 Å [6 more S at 3.58 Å]. S has 3 Co at 2.26 Å and 4 Sn (1 at 2.98 and 3 at 3.28 Å). The shortest Sn–Sn distance is 3.94 Å.", "Formation energy: −0.117 eV per atom, from ferromagnetic fcc Co (space group Fm-3m; LAK puts this form 66 meV per atom lower than hcp Co), grey Sn (space group Fd-3m) and orthorhombic S₈ (space group Fddd).", "Magnetism: ferromagnetic, with a net moment of 4.08 μB per formula unit (μ₀M = 0.390 T). The moments within atomic spheres, whose radii are about 0.4 of each atom's shortest bond and so grow with it, are Co 1.58, Sn2 −0.09, S −0.04 μB.", "This is the lowest state found from ten collinear starts. On the structure relaxed from parallel spins, rougher runs with fewer k-points give the states these energies in meV per Co, by the share of Co–Co pairs that are opposed: parallel, 0; none at 2.77 Å and half at 4.85 Å, +24; none at 2.77 Å and all at 4.85 Å, +51; 2/3 at 2.77 Å and 2/3 at 4.85 Å, +77. With each relaxed and with the full k-points, the best other state lies 14.4 meV per Co higher. The best other state turns over less often than the simplest orders do, as with two layers up and two down, or unevenly, as with one spin in four. The lowest of those simplest orders lies at +58 meV per Co with the full k-points. The list leaves out further states, from +128 up.", "Band gap (LAK): none, so it is a metal. The density of states at the Fermi level, averaged over about 0.1 eV, is 0.44 per eV per atom. Its spin polarisation is 51%, in favour of the minority spin. It isn't a half-metal: the minority spin has a gap of 0.16 eV, but the Fermi level lies 0.16 eV below it."]}, "run_times": {"this_calculation": ["VASP, LAK single point, 6 runs (light settings): from 2.2 min (7 atoms, 6×6×6 k-mesh) to 14 min (7 atoms, 6×6×6 k-mesh, spin-polarised) on 4 vCPUs, summing to 51 min.", "VASP, LAK single point, 10 runs (spin-polarised): from 5.2 min (7 atoms, 7×7×7 k-mesh) to 36 min (28 atoms, 98 k-points) on 16 vCPUs, summing to 2.6 h.", "The learned potential PET-OMat, finite-difference Hessian to precondition DFT's relaxation, 7 runs: from 9 s to 12 s (both of those: 14 atoms) on 4 vCPUs, summing to 76 s.", "VASP, LAK relaxation, 5 runs: from 5.5 min (7 atoms, 196 k-points, 5 steps) to 67 min (7 atoms, 6×6×6 k-mesh, spin-polarised, 8 steps) on 16 vCPUs, summing to 2.0 h.", "VASP, LAK relaxation, 2 runs (spin-polarised): 64 min (28 atoms, 49 k-points, 8 steps) and 2.7 h (14 atoms, 90 k-points, 7 steps) on 32 vCPUs (AMD EPYC).", "VASP, LAK single point with band energies (7 atoms, 392 k-points, bands at 160 k-points, spin-polarised): 14 min on 16 vCPUs (AMD EPYC).", "Together these used 200 vCPU-hours."]}}